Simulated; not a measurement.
{"formula": "BaYSi4N7", "space_group": "P6_3mc", "property": "piezoelectric response", "method": {"name": "r²SCAN, from the Berry phases and stresses of strained cells, the Born charges and the vibrations at Γ, at 0 K", "program": "dft", "known_error": "In our tests of r²SCAN on three crystals like wurtzite, d₃₃ was 2 to 20% from the measured one, and a soft crystal's coefficients, or those whose electrons' and atoms' parts largely cancel, can be much further off."}, "notes": ["The coefficients are the independent ones of one domain, in Voigt's notation, with x along a and y in the plane of a and b. e is for a held strain, and d for a free crystal. Both change sign in the inverted crystal.", "The remaining notes are on the crystal's structure and ground state.", "The gap in r²SCAN is typically 20 to 30% too narrow, by our tests."], "caution": "Some of these results are doubtful; see the notes after them.", "structure": {"cell": {"a": 6.058, "c": 9.87}, "sites": [["Ba", "2b", "1/3", "2/3", 0], ["Y", "2b", "1/3", "2/3", 0.3733], ["Si", "2a", 0, 0, 0.4516], ["Si", "6c", 0.1742, 0.8258, 0.6832], ["N", "2a", 0, 0, 0.2605], ["N", "6c", 0.1524, 0.8476, 0.5113], ["N", "6c", 0.4874, 0.5126, 0.7355]], "relaxed_in": "r²SCAN", "starting_structure": "a calculated one from the Materials Project"}, "values": {"largest_longitudinal_e_C_per_m2": 0.17, "largest_longitudinal_d_pC_per_N": 0.8, "largest_shear_d_pC_per_N": 1.4, "size_of_hydrostatic_d_pC_per_N": 0.5, "largest_longitudinal_g_mV_m_per_N": 7.6, "largest_thickness_coupling_k2_percent": 0.1, "largest_shear_thickness_coupling_k2_percent": 0.2, "largest_clamped_film_e31f_C_per_m2": 0.26, "largest_harvesting_figure_GPa": 0.62, "e_C_per_m2": {"e15": -0.15, "e31": -0.21, "e33": 0.16}, "d_pC_per_N": {"d15": -1.3, "d31": -0.7, "d33": 0.8}, "elastic_constants_GPa": {"C11": 335, "C12": 109, "C13": 98.0, "C33": 364, "C44": 114}}, "ground_state": {"method": "r²SCAN", "program": "dft", "energy_above_hull_meV_per_atom": 0, "magnetic_order": "none"}, "notes_on_the_results": {"notes": ["The longitudinal e is largest in size along any direction 60° from c, at −0.17 C/m². Of that, −0.31 comes from the electrons with the atoms held, and +0.14 from the atoms' shifts, which follow the vibration at 897 cm⁻¹ (79% N and 21% Si, by kinetic energy).", "A plate's most nearly longitudinal thickness vibration has a coupling k² of up to 0.1%, with the plate's normal along any direction 60° from c. Along it, the static permittivity with the cell held is 12.5, and the stiffness against stretching is 334 GPa. A shear thickness vibration's k² is up to 0.2%, with the normal along any direction 31° from c. Its motion is along (x, y, z) = (0.88, 0.00, −0.47) if the normal lies between x and z, with an e of 0.18 C/m² in size and a stiffness at zero field of 123 GPa. The static permittivity along that normal is 12.0.", "In a film that its substrate holds in the plane, the transverse coefficient e₃₁,f, which is the charge on its faces for a stretch in the plane, is up to 0.26 C/m² in size, with the film's normal along c. With that normal, e₃₁,f is −0.26 C/m² for any stretch in the plane. Of the −0.26, −0.53 comes from the electrons with the atoms held, and +0.27 from the atoms' shifts, to which the vibration at 983 cm⁻¹ (86% N and 14% Si, by kinetic energy) gives +0.38. The harvesting figure e₃₁,f²/ε is up to 0.62 GPa, with the normal along c, where the film's relative permittivity is 11.8.", "In size, the largest longitudinal d is 0.8 pC/N, along c. The largest voltage coefficient g of a plate with electrodes on its faces, which is d over the free crystal's permittivity, both along its normal, is 7.6 mV m/N, along c. The largest shear coefficient of any cut is 1.4 pC/N in size, with the field along any direction 30° from c, and the shear in a plane that contains the field. The hydrostatic coefficient, which is the polarisation that an equal pressure on all sides gives, is 0.5 pC/N in size. For a field along the polar axis, in whichever sense gives the larger result, the least of the three principal strain coefficients is −0.7 pC/N. That is no further from zero than its error of 0.8 pC/N, so its sign isn't settled."]}, "run_times": {"this_property": ["r²SCAN DFPT Γ-point phonons, permittivity and Born charges with their ground state (26 atoms, 48 k-points, further k-points of its own for the field's response): 60 s on 16 vCPUs (AMD EPYC).", "r²SCAN single point with Berry-phase polarisation, 5 runs (26 atoms, 48 k-points): 10 to 17 s each on 4 vCPUs (AMD EPYC), summing to 63 s.", "Together these used 20 vCPU-minutes."]}}